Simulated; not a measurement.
{"formula": "Rb6Au2ICl3", "space_group": "C2/m", "property": "orbital make-up of the electronic states", "method": {"name": "r²SCAN+rVV10, with Löwdin's projections of the states", "program": "our DFT code", "known_error": "In our tests on 61 crystals, our DFT code and VASP agreed within 0.05 eV on a centre and 1 point on a share nine times in ten, but another choice of orbitals often changes a share by 10 to 60% of itself, and typically moves a centre by 0.1 eV, or by 0.3 for an early metal's d and 0.7 for a metal's p."}, "notes": ["Our DFT code projects the states on free atoms' orbitals, made orthogonal by Löwdin's method, and our own script averages over energy, so counts and shares are approximate.", "A shell's centre is the mean energy of the middle 80% of its filled states, over all its element's atoms, and its marks are the means around their 10% and 90% points. Its count includes its share of the bonds, so a formally empty shell has one too.", "Energies are from the valence-band top, and states are counted down to −12 eV, or −17 for Rb 4p, I 5p and Cl 3p. A shell may have gaps between its marks, so its centre is a mean and needn't be a level. Weight in a distant band can pull a mark far out, and the centre too.", "The shares of the highest filled and the lowest empty state are means over any states that are degenerate with them. Those within 0.3 eV can differ, since a flatter band nearby can outweigh that state.", "These states are calculated without spin–orbit coupling, which would split Au 5d, I 5p and Rb 4p.", "The remaining notes are on the crystal's structure and ground state.", "In our tests on compounds of Rh, Ir, Pd, Pt or Au with oxygen or a halogen, the gap in r²SCAN+rVV10 was typically 30 to 50% narrower than HSE06's, which may itself be too wide."], "caution": "Some of these results are doubtful; see the notes after them.", "values": {"filled_shells": {"Rb 4p": {"electrons_per_atom": 6.0, "centre_eV": -9.87, "lower_mark_eV": -10.0, "upper_mark_eV": -9.8}, "Au 5d": {"electrons_per_atom": 10.0, "centre_eV": -1.09, "lower_mark_eV": -1.2, "upper_mark_eV": -1.0}, "I 5p": {"electrons_per_atom": 5.7, "centre_eV": -1.04, "lower_mark_eV": -1.4, "upper_mark_eV": -0.7}, "Cl 3p": {"electrons_per_atom": 5.8, "centre_eV": -2.01, "lower_mark_eV": -2.2, "upper_mark_eV": -1.9}}, "shares_within_0.3_eV_of_the_valence_band_top_percent": {"I 5p": 5, "Au 5d": 3, "Cl 3p": 1, "the rest": 91}, "shares_within_0.3_eV_of_the_conduction_band_bottom_percent": {"Cl 3p": 2, "I 5p": 1, "the rest": 97}, "shares_of_the_highest_filled_state_percent": {"Au 5d": 3, "I 5p": 3, "the rest": 94}, "shares_of_the_lowest_empty_state_percent": {"I 5p": 2, "the rest": 98}}, "structure": {"cell": {"a": 20.981, "b": 4.765, "c": 9.646, "beta": 104.4}, "sites": [["Rb", "4i", 0.1635, 0, 0.5925], ["Rb", "4i", 0.1743, 0, 0.0791], ["Rb", "4i", 0.4975, 0, 0.2702], ["Au", "4i", 0.332, 0, 0.6631], ["I", "2a", 0, 0, 0], ["Cl", "2c", 0, 0, 0.5], ["Cl", "4i", 0.3347, 0, 0.1672]], "relaxed_in": "r²SCAN+rVV10", "starting_structure": "a calculated one from the Alexandria database"}, "ground_state": {"method": "r²SCAN+rVV10", "program": "our DFT code", "energy_above_hull_meV_per_atom": 52, "magnetic_order": "none"}, "notes_on_the_results": {"notes": ["The highest energy at which Rb 4p holds most of the states is −9.57 eV, and the next band begins 7.25 eV above that.", "The rest of the states lies in shells that aren't named, such as most elements' outer s, or in no orbital, as between the atoms. At the valence-band top and conduction-band bottom it is so large that the named shells are a poor description. Most metals' empty p shells aren't projected on, so their neighbours' counts and shares take in part of that weight."]}, "run_times": {"this_property": ["Our DFT code, r²SCAN+rVV10 single point with density of states (12 atoms, 108 k-points, 864-point k-mesh for the density of states): 83 s on 16 vCPUs (Intel Xeon)."]}}